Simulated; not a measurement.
{"formula": "Ga4GeSb2Te", "space_group": "I-42m", "property": "Seebeck coefficient against doping and temperature", "of": {"carriers": "holes"}, "method": {"name": "Boltzmann equation at a constant relaxation time, on r²SCAN's bands with spin–orbit coupling and without rVV10", "program": "The DFT code and BoltzTraP2 26.3.1", "known_error": "In our tests on 18 doped crystals with gaps under 1 eV in r²SCAN, it missed 76 measured coefficients by 24 μV/K in the median, and nine in ten by under 100."}, "notes": ["BoltzTraP2 interpolated the bands from 237 k-points that symmetry leaves distinct, and misses further points near the edges by about 1 meV.", "The undoped values hang on the gap, and the coefficient above all on the assumption that electrons and holes have the same relaxation time. At 300 K they hold only for a perfect crystal, since a real one's defects can outnumber so few carriers.", "Each mass is that of one parabolic band with as many holes and the same conductivity or Seebeck coefficient. Those are of the holes alone, and count the undoped crystal's own among them.", "The values without an axis are for grains of all orientations side by side.", "While one sign of carrier conducts, the coefficient depends on how the relaxation time changes with energy, and not on its length. The second set of values has scattering in proportion to the density of states, which in doped crystals missed measurements by more, nearly always falling short, and sometimes had the wrong sign.", "Doping only moves the Fermi level in the static crystal's bands, which is crude at 10²¹ per cm³. Phonon drag and polarons are left out, and whether the crystal can be so doped or so heated isn't calculated.", "The remaining notes are on the crystal's structure and ground state.", "The ground state's two gaps alone don't show whether spin–orbit coupling has inverted the bands.", "Without spin–orbit coupling, a narrow gap in r²SCAN+rVV10 of a compound of Sb, Te, Hg or Tl can be too wide as well as too narrow.", "With spin–orbit coupling a gap in r²SCAN+rVV10 is usually too narrow, unless the bands are inverted, so it needn't be nearer the real one than the gap without."], "caution": "Some of these results are doubtful; see the notes after them.", "structure": {"cell": {"a": 6.022, "c": 12.047}, "sites": [["Ga", "8i", 0.228, 0.228, 0.1223], ["Ge", "2a", 0, 0, 0], ["Sb", "4d", 0, 0.5, 0.25], ["Te", "2b", 0, 0, 0.5]], "relaxed_in": "r²SCAN+rVV10", "starting_structure": "a calculated one, made by putting other elements into a structure from the Materials Project or the Crystallography Open Database and relaxing it with the learned potential PET-OMat"}, "values": {"net_doping_per_cm3": [1e+18, 1e+19, 1e+20, 1e+21], "seebeck_coefficient_microvolt_per_K": {"300 K": [372, 202, 75, null], "600 K": [318, 302, 141, null], "900 K": [-77, 274, 195, 83]}, "seebeck_coefficient_with_scattering_by_density_of_states_microvolt_per_K": {"300 K": [232, 104, 36, null], "600 K": [119, 199, 75, null], "900 K": [-170, 117, 111, 30]}, "seebeck_coefficient_by_axis_microvolt_per_K": {"a": {"300 K": [365, 200, 75, null], "600 K": [311, 301, 141, null], "900 K": [-90, 270, 196, 84]}, "c": {"300 K": [386, 205, 74, null], "600 K": [332, 303, 140, null], "900 K": [-47, 283, 193, 81]}}, "conductivity_over_relaxation_time_1e18_per_ohm_m_s": {"300 K": [0.092, 0.85, 7.5, null], "600 K": [0.1, 0.78, 7.2, null], "900 K": [0.53, 0.85, 6.9, 58]}, "conductivity_over_relaxation_time_by_axis_1e18_per_ohm_m_s": {"a": {"300 K": [0.095, 0.86, 7.6, null], "600 K": [0.1, 0.79, 7.3, null], "900 K": [0.56, 0.87, 7.0, 59]}, "c": {"300 K": [0.085, 0.83, 7.4, null], "600 K": [0.098, 0.77, 7.1, null], "900 K": [0.49, 0.82, 6.7, 54]}}, "undoped_seebeck_coefficient_microvolt_per_K": {"300 K": -336, "600 K": -194, "900 K": -147}, "undoped_seebeck_coefficient_with_scattering_by_density_of_states_microvolt_per_K": {"300 K": -455, "600 K": -272, "900 K": -198}, "undoped_seebeck_coefficient_by_axis_microvolt_per_K": {"a": {"300 K": -336, "600 K": -205, "900 K": -158}, "c": {"300 K": -338, "600 K": -170, "900 K": -119}}, "undoped_conductivity_over_relaxation_time_1e18_per_ohm_m_s": {"300 K": 0.00056, "600 K": 0.08, "900 K": 0.57}, "undoped_conductivity_over_relaxation_time_by_axis_1e18_per_ohm_m_s": {"a": {"300 K": 0.00058, "600 K": 0.083, "900 K": 0.59}, "c": {"300 K": 0.00052, "600 K": 0.074, "900 K": 0.51}}, "undoped_carriers_of_each_sign_per_cm3": {"300 K": 1700000000000000.0, "600 K": 3e+17, "900 K": 2.4e+18}, "fermi_level_below_the_valence_band_top_eV": {"300 K": [-0.03, 0.04, 0.17, null], "600 K": [-0.14, -0.02, 0.15, null], "900 K": [-0.2, -0.1, 0.11, 0.49]}, "conductivity_mass_in_electron_masses": {"300 K": [0.31, 0.33, 0.37, null], "600 K": [0.35, 0.36, 0.39, null], "900 K": [0.39, 0.39, 0.41, 0.49]}, "seebeck_mass_in_electron_masses": {"300 K": [0.39, 0.45, 0.56, null], "600 K": [0.51, 0.53, 0.6, null], "900 K": [0.6, 0.6, 0.66, 0.96]}, "highest_power_factor_over_relaxation_time_1e10_W_per_m_K2_s": {"300 K": 5.1, "600 K": 19, "900 K": 40}, "doping_at_that_power_factor_per_cm3": {"300 K": 9e+20, "600 K": 1e+21, "900 K": 1e+21}, "seebeck_coefficient_at_that_power_factor_microvolt_per_K": {"300 K": 30, "600 K": 58, "900 K": 83}, "with_a_coefficient_of_at_least_100_microvolt_per_K": {"highest_power_factor_over_relaxation_time_1e10_W_per_m_K2_s": {"300 K": 4.4, "600 K": 16, "900 K": 38}, "doping_at_that_power_factor_per_cm3": {"300 K": 5e+19, "600 K": 2e+20, "900 K": 6e+20}, "seebeck_coefficient_at_that_power_factor_microvolt_per_K": {"300 K": 108, "600 K": 100, "900 K": 102}}, "gap_of_these_bands_eV": 0.38}, "ground_state": {"method": "r²SCAN+rVV10", "program": "dft", "energy_above_hull_meV_per_atom": 5, "magnetic_order": "none"}, "notes_on_the_results": {"notes": ["The undoped crystal's own electrons and holes change the coefficient by 10 μV/K or more up to 10¹⁸ per cm³ at 600 K and up to 10¹⁹ at 900 K, and the second set's often at heavier doping and lower temperature too. Those values, of which some even have their sign reversed, hang on the gap, and on giving electrons and holes the same relaxation time. r²SCAN usually makes a gap too narrow. HSE06 gives these bands a gap of 0.74 eV.", "The bands have a gap of 0.38 eV, against a gap of 0.57 eV without spin–orbit coupling.", "Within 0.3 eV of their top, the valence bands have maxima at Γ (one valley) and at Γ (one valley, 0.05 eV lower).", "A null Seebeck coefficient at one doping is where the Fermi level would lie over 0.5 eV beyond the gap, which wasn't calculated.", "The highest power factor is sought among the dopings of 10¹⁷ to 10²¹ per cm³ that give the coefficient the carriers' own sign, and leave the Fermi level within 0.5 eV of the gap. At 300, 600 and 900 K it is still rising at one of those limits. At 300, 600 and 900 K its coefficient is under 100 μV/K in size, so the carriers' own conduction of heat would leave a poor thermoelectric."]}, "run_times": {"this_property": ["r²SCAN single point, 2 runs (8 atoms): 8 s (75 k-points) and 9 s (200 k-points) on 4 vCPUs (Intel Xeon).", "r²SCAN single point with band energies, 2 runs (8 atoms, 5×5×5 k-mesh): 10 s (bands at 7 k-points) and 20 s (bands at 70 k-points) on 4 vCPUs (Intel Xeon).", "r²SCAN+SOC single point with band energies, 4 runs (8 atoms, 5×5×5 k-mesh): from 19 s (bands at 27 k-points) to 49 s (bands at 105 k-points) on 16 vCPUs (AMD EPYC), summing to 2.6 min.", "BoltzTraP2, band interpolation and Boltzmann transport (8 atoms, 16 bands, 237 irreducible k-points): 11 s on 4 vCPUs (AMD EPYC).", "BoltzTraP2, band interpolation and search for valleys (8 atoms, 16 bands, 237 irreducible k-points): 8 s on 4 vCPUs (AMD EPYC).", "Together these used 46 vCPU-minutes."]}}